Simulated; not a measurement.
{"formula": "Ag2PO3F", "space_group": "C2/c", "property": "phonon spectrum", "method": {"name": "harmonic phonons by finite displacements in r²SCAN", "program": "The DFT code for the forces and phonopy 4.13 for the interpolation, with our own scripts for the force constants and sums", "known_error": "In our tests of r²SCAN on insulators without moments, the highest optical frequency at Γ, without any longitudinal shift, was typically 1.3% from the measured one (91 crystals) and the entropy at 298 K 1.2% (62), with nine in ten within about 6 and 4%, but one soft polar mode was 30% too low."}, "notes": ["The force constants are from frozen waves at 6 distinct wavevectors, on a superlattice that is at least 10 Å across.", "The LO–TO splitting is from Born charges and ε∞ found by perturbation theory with r²SCAN.", "The optical frequencies at Γ are without the shift of the longitudinal modes.", "The sums over the modes are given whether or not the crystal survives to each temperature, and leave out anharmonicity and thermal expansion.", "An instability between the calculated wavevectors could be missed, as could a weak one to a uniform strain.", "The Debye temperature is that of a Debye spectrum with the same mean frequency, and can lie far from the usual one, which rests on the sound waves.", "The dispersion's lines are in the reciprocal axes of the conventional cell, and run from Γ up to the wave that doubles the primitive cell. A point with * is interpolated, which is least sure for the lowest branches, and can make a real mode imaginary. At ζ = 0 the longitudinal modes have their shift for that direction.", "Wavevectors q are in the reciprocal axes of the conventional cell.", "The remaining notes are on the crystal's structure and ground state.", "r²SCAN puts Cu's and Ag's filled d levels too high, so such a compound's gap is typically 0.8 to 1.5 eV too narrow, and can close."], "values": {"has_imaginary_modes": false, "highest_frequency_cm-1": 1148, "optical_frequencies_at_gamma_cm-1": [27, 28, 30, 33, 44, 47, 49, 51, 56, 58, 62, 64, 65, 67, 67, 69, 72, 80, 85, 93, 94, 94, 96, 103, 107, 113, 125, 127, 133, 137, 141, 141, 142, 157, 160, 164, 177, 185, 188, 188, 198, 227, 230, 232, 241, 362, 362, 369, 370, 382, 389, 396, 402, 493, 500, 500, 500, 512, 516, 517, 517, 521, 528, 530, 534, 771, 790, 791, 804, 970, 980, 980, 986, 1060, 1065, 1065, 1073, 1080, 1081, 1081, 1090], "highest_longitudinal_frequency_at_gamma_cm-1": 1147, "frequencies_at_zone_boundary_cm-1": {"q = (0, 0, 1/2)": [13, 13, 16, 16, 34, 34, 42, 42, 45, 45, 52, 52, 61, 61, 63, 63, 65, 65, 74, 74, 78, 78, 94, 94, 99, 99, 107, 107, 118, 118, 130, 130, 139, 139, 145, 145, 158, 158, 178, 178, 187, 187, 197, 197, 228, 228, 240, 240, 362, 362, 370, 370, 385, 385, 400, 400, 500, 500, 500, 500, 516, 516, 517, 517, 529, 529, 534, 534, 790, 790, 804, 804, 980, 980, 986, 986, 1062, 1062, 1071, 1071, 1080, 1080, 1090, 1090], "q = (1/2, 1/2, 0)": [32, 33, 37, 40, 40, 46, 48, 48, 50, 50, 52, 54, 57, 57, 61, 64, 68, 73, 74, 75, 81, 87, 95, 96, 100, 105, 108, 111, 118, 120, 126, 134, 134, 145, 148, 149, 153, 158, 166, 171, 173, 184, 191, 211, 217, 219, 225, 227, 361, 363, 368, 372, 390, 397, 401, 403, 494, 497, 497, 500, 514, 517, 521, 522, 524, 529, 532, 536, 772, 773, 787, 789, 969, 970, 972, 977, 1068, 1074, 1082, 1087, 1094, 1103, 1106, 1120], "q = (1/2, 1/2, 1/2)": [33, 36, 36, 39, 43, 44, 46, 49, 51, 52, 53, 55, 55, 57, 59, 62, 69, 73, 74, 78, 79, 85, 93, 96, 100, 101, 112, 116, 117, 123, 129, 132, 133, 138, 148, 149, 155, 157, 169, 169, 173, 185, 191, 211, 216, 220, 226, 227, 361, 363, 368, 372, 390, 398, 401, 404, 494, 497, 497, 500, 513, 518, 520, 523, 524, 527, 533, 536, 772, 773, 787, 789, 968, 970, 972, 977, 1068, 1075, 1082, 1086, 1093, 1100, 1114, 1116], "q = (1, 0, 0)": [36, 42, 42, 44, 44, 46, 47, 47, 50, 50, 51, 56, 58, 58, 60, 69, 69, 70, 74, 78, 80, 94, 94, 96, 103, 104, 104, 111, 111, 115, 119, 126, 131, 136, 143, 146, 154, 154, 159, 168, 178, 185, 199, 209, 214, 216, 218, 219, 369, 370, 375, 375, 394, 408, 413, 423, 495, 498, 498, 501, 511, 513, 516, 518, 522, 528, 534, 539, 775, 780, 781, 781, 967, 968, 971, 972, 1076, 1077, 1079, 1079, 1096, 1114, 1121, 1144], "q = (1, 0, 1/2)": [39, 39, 42, 42, 47, 47, 49, 49, 50, 50, 54, 54, 57, 57, 65, 65, 66, 66, 75, 75, 89, 89, 97, 97, 102, 102, 109, 109, 113, 113, 118, 118, 137, 137, 146, 146, 149, 149, 167, 167, 180, 180, 204, 204, 217, 217, 218, 218, 370, 370, 375, 375, 399, 399, 420, 420, 496, 496, 500, 500, 512, 512, 516, 516, 524, 524, 537, 537, 777, 777, 781, 781, 967, 967, 971, 971, 1076, 1076, 1079, 1079, 1102, 1102, 1136, 1136]}, "dispersion_cm-1": {"(ζ, 0, 0)": {"ζ = 0": [0, 0, 0, 27, 28, 30, 33, 45, 47, 49, 51, 56, 58, 62, 65, 66, 67, 67, 72, 73, 80, 85, 94, 94, 95, 96, 107, 107, 113, 127, 133, 133, 137, 141, 141, 148, 157, 160, 167, 177, 185, 188, 198, 210, 227, 230, 233, 241, 362, 363, 369, 370, 382, 389, 396, 404, 498, 500, 500, 500, 513, 516, 517, 517, 528, 530, 534, 537, 773, 790, 791, 804, 970, 979, 980, 986, 1060, 1065, 1071, 1073, 1080, 1081, 1090, 1146], "ζ = 1/2*": [19, 28, 35, 37, 38, 38, 45, 46, 50, 53, 56, 58, 60, 62, 62, 66, 68, 71, 73, 78, 82, 84, 94, 96, 99, 104, 110, 112, 118, 120, 127, 133, 136, 139, 144, 146, 157, 159, 169, 170, 180, 189, 199, 199, 213, 214, 229, 229, 366, 367, 373, 373, 388, 399, 407, 414, 493, 495, 501, 503, 511, 512, 517, 517, 521, 529, 536, 540, 774, 783, 786, 789, 968, 970, 976, 976, 1073, 1074, 1077, 1078, 1085, 1099, 1112, 1145], "ζ = 1": [36, 42, 42, 44, 44, 46, 47, 47, 50, 50, 51, 56, 58, 58, 60, 69, 69, 70, 74, 78, 80, 94, 94, 96, 103, 104, 104, 111, 111, 115, 119, 126, 131, 136, 143, 146, 154, 154, 159, 168, 178, 185, 199, 209, 214, 216, 218, 219, 369, 370, 375, 375, 394, 408, 413, 423, 495, 498, 498, 501, 511, 513, 516, 518, 522, 528, 534, 539, 775, 780, 781, 781, 967, 968, 971, 972, 1076, 1077, 1079, 1079, 1096, 1114, 1121, 1144]}, "(0, ζ, 0)": {"ζ = 0": [0, 0, 0, 27, 28, 30, 33, 45, 48, 49, 51, 56, 59, 62, 64, 65, 67, 68, 69, 72, 80, 87, 93, 94, 96, 103, 107, 107, 116, 125, 127, 137, 139, 141, 141, 142, 157, 160, 164, 185, 185, 188, 188, 209, 230, 232, 233, 241, 362, 363, 369, 370, 382, 389, 396, 402, 493, 500, 500, 502, 512, 517, 517, 521, 527, 530, 533, 534, 771, 790, 791, 810, 970, 979, 980, 990, 1060, 1065, 1065, 1075, 1081, 1081, 1090, 1127], "ζ = 1/2*": [32, 35, 36, 39, 42, 46, 49, 50, 53, 55, 58, 58, 59, 60, 62, 64, 67, 67, 70, 72, 85, 89, 94, 96, 101, 103, 111, 114, 114, 122, 126, 136, 140, 144, 145, 148, 158, 159, 162, 172, 178, 186, 195, 201, 215, 218, 219, 223, 363, 363, 370, 370, 392, 396, 400, 402, 494, 495, 498, 499, 512, 513, 522, 525, 526, 529, 533, 535, 771, 774, 786, 791, 969, 969, 975, 976, 1077, 1081, 1084, 1089, 1089, 1095, 1101, 1116], "ζ = 1": [36, 42, 42, 44, 44, 46, 47, 47, 50, 50, 51, 56, 58, 58, 60, 69, 69, 70, 74, 78, 80, 94, 94, 96, 103, 104, 104, 111, 111, 115, 119, 126, 131, 136, 143, 146, 154, 154, 159, 168, 178, 185, 199, 209, 214, 216, 218, 219, 369, 370, 375, 375, 394, 408, 413, 423, 495, 498, 498, 501, 511, 513, 516, 518, 522, 528, 534, 539, 775, 780, 781, 781, 967, 968, 971, 972, 1076, 1077, 1079, 1079, 1096, 1114, 1121, 1144]}, "(0, 0, ζ)": {"ζ = 0": [0, 0, 0, 27, 28, 30, 33, 45, 47, 49, 51, 56, 58, 62, 64, 65, 67, 67, 72, 76, 80, 85, 93, 94, 94, 96, 104, 107, 113, 125, 127, 133, 137, 141, 141, 149, 157, 160, 177, 179, 185, 188, 197, 198, 227, 230, 238, 241, 362, 363, 369, 370, 382, 389, 396, 403, 500, 500, 500, 500, 516, 516, 517, 517, 528, 530, 532, 534, 790, 791, 804, 804, 979, 980, 986, 986, 1060, 1065, 1068, 1073, 1080, 1081, 1090, 1090], "ζ = 1/4*": [7, 7, 17, 23, 23, 36, 37, 44, 45, 49, 50, 57, 59, 63, 63, 64, 66, 67, 73, 76, 77, 81, 93, 94, 96, 102, 102, 108, 114, 122, 129, 132, 138, 140, 142, 147, 157, 159, 177, 179, 186, 187, 197, 197, 228, 229, 238, 241, 362, 362, 369, 370, 383, 388, 397, 402, 500, 500, 500, 500, 516, 516, 517, 517, 528, 530, 533, 534, 790, 791, 804, 804, 980, 980, 986, 986, 1061, 1064, 1069, 1073, 1080, 1080, 1090, 1090], "ζ = 1/2": [13, 13, 16, 16, 34, 34, 42, 42, 45, 45, 52, 52, 61, 61, 63, 63, 65, 65, 74, 74, 78, 78, 94, 94, 99, 99, 107, 107, 118, 118, 130, 130, 139, 139, 145, 145, 158, 158, 178, 178, 187, 187, 197, 197, 228, 228, 240, 240, 362, 362, 370, 370, 385, 385, 400, 400, 500, 500, 500, 500, 516, 516, 517, 517, 529, 529, 534, 534, 790, 790, 804, 804, 980, 980, 986, 986, 1062, 1062, 1071, 1071, 1080, 1080, 1090, 1090]}}, "density_of_states": {"bin_width_cm-1": 100, "percent_of_modes": [29, 22, 6, 7, 6, 11, 0, 5, 0, 5, 7, 3]}, "mean_frequency_cm-1": 360, "mean_frequency_by_element_cm-1": {"Ag": 76, "P": 611, "O": 471, "F": 339}, "debye_temperature_of_the_mean_frequency_K": 690, "widest_gap_cm-1": 227, "branch_groups": [{"branches": 48, "range_cm-1": [0, 241], "kinetic_energy_percent": {"Ag": 50, "O": 29, "F": 13}}, {"branches": 4, "range_cm-1": [360, 375], "kinetic_energy_percent": {"O": 71, "F": 27}}, {"branches": 4, "range_cm-1": [382, 423], "kinetic_energy_percent": {"O": 74, "F": 22}}, {"branches": 12, "range_cm-1": [492, 543], "kinetic_energy_percent": {"O": 67, "P": 20, "F": 13}}, {"branches": 4, "range_cm-1": [770, 810], "kinetic_energy_percent": {"F": 56, "P": 35}}, {"branches": 4, "range_cm-1": [966, 990], "kinetic_energy_percent": {"O": 86, "P": 13}}, {"branches": 8, "range_cm-1": [1061, 1148], "kinetic_energy_percent": {"O": 56, "P": 44}}], "zero_point_energy_meV_per_atom": 66.9, "vibrational_free_energy_meV_per_atom": {"50 K": 66, "100 K": 61, "200 K": 44, "298 K": 18, "600 K": -97, "1000 K": -303}, "vibrational_entropy_J_per_K_mol_atoms": {"50 K": 5.3, "100 K": 12.0, "200 K": 21.7, "298 K": 28.7, "600 K": 43.2, "1000 K": 55.2}, "isochoric_heat_capacity_J_per_K_mol_atoms": {"50 K": 7.5, "100 K": 11.8, "200 K": 16.2, "298 K": 18.8, "600 K": 22.6, "1000 K": 24.0}, "isochoric_specific_heat_at_298_K_J_per_g_K": 0.42, "mean_on_site_force_constant_N_per_m": {"Ag": 51, "P": 964, "O": 318, "F": 203}, "rms_displacement_along_one_axis_at_298_K_Å": {"Ag": 0.164, "P": 0.129, "O": 0.157, "F": 0.173}, "rms_displacement_along_one_axis_at_0_K_Å": {"Ag": 0.052, "P": 0.048, "O": 0.068, "F": 0.073}, "rms_displacement_by_axis_at_298_K_Å": {"Ag": {"a": 0.168, "b": 0.163, "c": 0.16}, "P": {"a": 0.125, "b": 0.133, "c": 0.13}, "O": {"a": 0.147, "b": 0.157, "c": 0.166}, "F": {"a": 0.188, "b": 0.18, "c": 0.153}}}, "structure": {"cell": {"a": 9.35, "b": 5.446, "c": 14.825, "beta": 84.83}, "sites": [["Ag", "4a", 0, 0, 0], ["Ag", "4e", 0, 0.0336, 0.25], ["Ag", "8f", 0.1255, 0.4466, 0.6768], ["P", "8f", 0.1947, 0.4506, 0.883], ["O", "8f", 0.0802, 0.2547, 0.8751], ["O", "8f", 0.1539, 0.1491, 0.1146], ["O", "8f", 0.1839, 0.3364, 0.3176], ["F", "8f", 0.1571, 0.4339, 0.4805]], "relaxed_in": "r²SCAN", "starting_structure": "a measured one from the Crystallography Open Database"}, "ground_state": {"method": "r²SCAN", "program": "dft", "energy_above_hull_meV_per_atom": 4, "magnetic_order": "none"}, "notes_on_the_results": {"notes": ["The zone's boundary is listed only where a wave doubles the cell. The softest mode there has 69% of its kinetic energy on Ag and 16% on O."]}, "run_times": {"this_property": ["r²SCAN single point, 201 runs: from 14 s (28 atoms, 72 k-points) to 2.1 min (56 atoms, 36 k-points) on 16 vCPUs, summing to 2.6 h.", "r²SCAN DFPT permittivity and Born charges with their ground state (28 atoms, 72 k-points, further k-points of its own for the field's response): 2.6 min on 16 vCPUs (AMD EPYC).", "phonopy, phonon spectrum and thermal properties from given force constants (28 atoms): 9 s on 4 vCPUs (AMD EPYC).", "phonopy, phonon density of states from given force constants (28 atoms): 4 s on 4 vCPUs (AMD EPYC).", "phonopy, phonon dispersion from given force constants (28 atoms): 2 s on 4 vCPUs (AMD EPYC).", "Together these used 42 vCPU-hours."]}}